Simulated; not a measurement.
{"subject": "Segregation of O as an interstitial to the coincidence interface of C54 TiSi2(001) with Si-terminated 3C-SiC(111)", "series": ["Guests as interstitials at the coincidence interface of C54 TiSi2(001) with Si-terminated 3C-SiC(111), in which the guest changes", "O as an interstitial at the interfaces of TiSi2 (C54), in which the other material or the faces that meet changes"], "method": "Plane-wave PAW r²SCAN, at a cutoff of 540 eV, with no spin–orbit coupling, zero-point energy or entropy. The periodic cell has 119 sites and one guest for every 0.59 nm² of the interface, 8.2 Å from its images. Its size is fixed, and its second interface, whose atoms are held, is 14.9 Å away across the TiSi2. The learned potential PET-MAD proposed forms at the interface from 66 starts. r²SCAN relaxed 6 of those forms, mostly the likeliest to be lowest. The perfect crystal, in a cell of 96 sites, was searched likewise. Throughout, the perfect crystal included, the guest is an added atom. It may prefer another sort of site, which isn't compared here. A guest beside a vacancy wasn't tried, and a large one may lie lower there. Nor was it tried on the sites of the SiC or inside that, where it may lie lower. Relaxations ran to 0.015 eV/Å, looser than the program's default, on 6 k-points with a Gaussian smearing of 0.25 eV. Each energy is a single point on 39 k-points, at a smearing of 0.15 eV, with a search for lower electronic states, extrapolated to no smearing. In those the program solves a few k-points and interpolates to the rest, which isn't its default, and the search's trials take a coarser mesh. The other cells' meshes are about as dense. The other methods are such single points on r²SCAN's lowest structures, scaled to their own volume of TiSi2: PBEsol (510 eV, lengths × 0.996) and RPBE (510 eV, lengths × 1.0114). Neighbours are an element's atoms up to 1.25 times as far as its nearest. A segregation energy is a form's energy less that of the guest's lowest form in the perfect crystal, so a negative one means that the interface binds it. Whether the guest would dissolve or precipitate isn't tested.", "known_errors": "In our tests on 6 cases at interfaces, twice the area moved the lowest segregation energy by 0.04 eV on average (8% of the mean size, and at most 0.11 eV), and the change in the work of separation by 0.07 eV on average (8% of the mean size, and at most 0.18 eV). Harder searches on other potentials found a form over 0.05 eV lower, in the bulk or at the interface, in none of 20 random cases, and on the faces in 4 of 20. None of those tests had a compound wire or SiO2. An added guest in a conducting compound has many forms. ", "lab_check": "Too few measurements could be compared to pass or fail our segregation energies at interfaces. Against the only one, a loosely measured enthalpy at Al's interface with Al₂O₃, r²SCAN bound the guest too weakly, by 57% of the measured size.", "clean_interface": {"method": "r²SCAN", "surface_cells_of_wire_and_partner": [3, 7], "angle_between_their_shortest_lattice_vectors_deg": 10.7, "wire_strain_percent": 0, "partner_principal_strains_percent": [1.6, 1.0], "wire_thickness_A": 14.9, "partner_thickness_A": 10.3, "wire_atoms_in_a_full_layer": 9, "wire_atoms_added_at_the_interface": 0, "wires_outer_layers": [{"atoms": 9, "spacing_from_the_partners_first_layer_A": 2.26}], "pairs_across_the_interface": {"Si-C": {"shortest_A": 3.11}, "Si-Si": {"shortest_A": 2.36, "within_2.66_A": {"pairs_per_nm2": 10.2, "mean_A": 2.51}}, "Ti-C": {"shortest_A": 2.49, "within_2.83_A": {"pairs_per_nm2": 3.4, "mean_A": 2.57}}, "Ti-Si": {"shortest_A": 2.61, "within_3.25_A": {"pairs_per_nm2": 15.3, "mean_A": 2.81}}}, "work_of_separation_J_m2": 2.83, "parted_face": "The faces keep the interface's own arrangement or number of atoms, so they aren't both perfect.", "work_of_adhesion_against_a_perfect_face_J_m2": 2.8, "work_of_parting_one_layer_within_the_wire_J_m2": 2.85, "found_by": "learned potentials' searches over translations and the number of the wire's formula units, with the lowest forms relaxed in r²SCAN. The orientation and termination were chosen, and the interface was kept sharp.", "antisites": "The clean interface already has Ti on a site of the crystal's Si (0.8 Å from the plane) and Si on a site of the crystal's Ti (1.4 Å from the plane). Sites here are named by their atoms in the clean cell. So a guest or vacancy in such an atom's place is really on the other sublattice, and its binding includes that antisite's removal, while the other element in its place restores the crystal's order."}, "in_the_perfect_crystal": [{"form": "interstitial", "r²SCAN": {"nearest_site_of_the_clean_cell_A": 1.44, "guest_to_neighbours_A": {"Si": [1.75, 1.76], "Ti": [1.94, 2.35, 2.35]}, "guest_Voronoi_volume_A3": 9.5, "largest_move_of_the_host_A": 0.37, "guest_Bader_charge_e": -1.71}}, {"form": "interstitial", "r²SCAN": {"nearest_site_of_the_clean_cell_A": 1.26, "guest_to_neighbours_A": {"Si": [1.68, 1.68], "Ti": [2.24, 2.24]}, "guest_Voronoi_volume_A3": 9.8, "largest_move_of_the_host_A": 0.45, "guest_Bader_charge_e": -1.77, "above_the_lowest_eV": 0.04}}], "at_the_interface": [{"form": "interstitial, 0.3 Å from the plane", "such_places_per_nm2": 1.7, "r²SCAN": {"nearest_site_of_the_clean_cell_A": 1.41, "guest_to_neighbours_A": {"Si": [1.66, 1.74], "Ti": [2.09]}, "guest_Voronoi_volume_A3": 11.1, "largest_move_of_the_host_A": 0.36, "guest_Bader_charge_e": -1.71, "segregation_energy_eV": -2.46}}, {"form": "interstitial, 0.3 Å from the plane", "such_places_per_nm2": 1.7, "r²SCAN": {"nearest_site_of_the_clean_cell_A": 1.33, "guest_to_neighbours_A": {"Si": [1.65, 1.66], "Ti": [2.11]}, "guest_Voronoi_volume_A3": 11.6, "largest_move_of_the_host_A": 0.36, "guest_Bader_charge_e": -1.72, "segregation_energy_eV": -2.34}}, {"form": "interstitial, 0.3 Å from the plane", "such_places_per_nm2": 1.7, "r²SCAN": {"nearest_site_of_the_clean_cell_A": 1.42, "guest_to_neighbours_A": {"Si": [1.66, 1.72], "Ti": [2.19]}, "guest_Voronoi_volume_A3": 11.6, "largest_move_of_the_host_A": 0.37, "guest_Bader_charge_e": -1.7, "segregation_energy_eV": -2.11}}, {"form": "interstitial, 0.3 Å from the plane", "such_places_per_nm2": 1.7, "r²SCAN": {"nearest_site_of_the_clean_cell_A": 1.4, "guest_to_neighbours_A": {"Si": [1.66, 1.79], "Ti": [2.1, 2.19]}, "guest_Voronoi_volume_A3": 11.0, "largest_move_of_the_host_A": 0.41, "guest_Bader_charge_e": -1.7, "segregation_energy_eV": -1.95}}, {"form": "interstitial, 0.2 Å from the plane", "such_places_per_nm2": 1.7, "r²SCAN": {"nearest_site_of_the_clean_cell_A": 1.27, "guest_to_neighbours_A": {"Si": [1.62, 1.68], "Ti": [2.12]}, "guest_Voronoi_volume_A3": 11.0, "largest_move_of_the_host_A": 0.42, "guest_Bader_charge_e": -1.72, "segregation_energy_eV": -1.83}}, {"form": "interstitial, 0.2 Å from the plane", "such_places_per_nm2": 1.7, "r²SCAN": {"nearest_site_of_the_clean_cell_A": 1.3, "guest_to_neighbours_A": {"Si": [1.65, 1.69], "Ti": [2.04]}, "guest_Voronoi_volume_A3": 11.0, "largest_move_of_the_host_A": 0.41, "guest_Bader_charge_e": -1.72, "segregation_energy_eV": -1.58}}], "lowest_form": {"segregation_energy_eV": {"r²SCAN": -2.46, "PBEsol": -2.2, "RPBE": -2.28}, "agreement": "The methods agree on the sign. In r²SCAN, PBEsol and RPBE the interface binds the guest. They span 0.26 eV, or 11% of the largest."}, "cohesion": {"method": "The cell is parted between its two materials by 13 Å of vacuum, with a dipole correction, and relaxed. The change in the work of separation is the guest's energy on the faces less that in its lowest form at the interface (Rice and Wang's measure), so a positive one strengthens it and a negative one embrittles it. This is ideal brittle parting, with no plasticity, and it matters only as far as the guest gathers there. r²SCAN relaxed 6 of the potential's forms on the faces. The two materials stay joined at the cell's second interface.", "lab_check": "This sort missed its lab check, of the sign of a guest's effect on adhesion. With the guest in the lowest form that counted on either face, r²SCAN (in some cases r²SCAN+rVV10) had the right sign in 12 of 13 cases where it lowers a measured adhesion, and in 6 of 11 where it raises one (3 of 11 before we found values on oxides' faces unsound, and stopped counting them). With the guest kept on the wire's face those were 9 of 13 and 9 of 11. Most of the measurements are loose, and a bare face can be far more reactive than a real one.", "doubts": ["Some of these results are doubtful; see the notes after them."], "with_the_guest_on_the_face_of_the_wire": {"form": "added, 0.8 Å beyond the outermost plane of the face of TiSi2", "r²SCAN": {"guest_to_neighbours_A": {"Si": [1.72], "Ti": [1.98, 2.13]}, "largest_move_of_the_host_A": 0.42, "guest_Bader_charge_e": -1.48, "change_in_work_function_eV": 0.22, "segregation_energy_eV": -3.38}, "change_in_work_of_separation_eV_per_guest": {"r²SCAN": -0.93, "PBEsol": -1.21, "RPBE": -1.12}, "at_this_coverage": {"r²SCAN": {"J_m2": -0.25, "percent_of_the_clean_work": -8.9}}, "agreement": "The methods agree on the sign. In r²SCAN, PBEsol and RPBE it lowers the work of separation of the interface. They span 0.28 eV, or 23% of the largest."}, "with_the_guest_on_the_face_of_the_other_material": {"form": "added, 1.2 Å beyond the outermost plane of the face of SiC", "r²SCAN": {"guest_to_neighbours_A": {"Si": [1.76, 1.77], "C": [2.4, 2.8, 2.81]}, "largest_move_of_the_host_A": 0.27, "guest_Bader_charge_e": -1.6, "change_in_work_function_eV": 0.03, "segregation_energy_eV": -2.65}, "change_in_work_of_separation_eV_per_guest": {"r²SCAN": -0.2, "PBEsol": -0.73, "RPBE": -0.59}, "at_this_coverage": {"r²SCAN": {"J_m2": -0.05, "percent_of_the_clean_work": -1.9}}, "agreement": "The methods agree on the sign. In r²SCAN, PBEsol and RPBE it lowers the work of this parting, which isn't the easiest. They span 0.53 eV, or 73% of the largest."}, "notes_on_the_results": {"doubts": ["In r²SCAN, PBEsol and RPBE, on the faces, the cell without the guest is magnetic, and the guest can change its moments."]}}, "structure": {"about": "The lowest form at the interface, relaxed in r²SCAN, in Å, from the guest outwards. The interface is normal to z.", "cell": [[7.115, 4.132, 0.0], [-7.158, 4.132, 0.0], [-0.29, -1.287, 25.18]], "atoms": "O 0.00 0.00 0.00; Si 0.03 -0.10 1.66; Si 1.35 -0.08 -1.09; Ti -1.15 1.42 -1.01; Si -1.58 -1.45 -1.04; C 0.34 1.65 2.17; C -1.68 -0.69 2.12; C 1.40 -1.29 2.08; Si 1.28 2.77 -0.81; Si 1.69 -2.58 -0.98; Si -1.04 2.75 1.44; Si -1.29 0.04 -3.09; Si 1.98 2.29 1.48; Si -1.97 -2.43 1.40; Si -3.07 0.47 1.49; Si 3.11 -0.73 1.38; Si -3.40 0.05 -0.80; Ti 1.08 1.50 -3.03; Si 1.12 -3.06 1.42; Si 1.10 -1.27 -3.18; Ti 3.39 1.38 -0.68; C 3.41 1.09 1.97; C -2.74 2.24 2.12; C -0.63 -3.67 1.96; Ti -1.32 -2.65 -3.14; Si 4.13 -1.04 -0.93; Si 0.32 1.67 4.02; Si -1.28 2.96 -2.98; Si -1.71 -0.70 3.99; Si 1.39 -1.30 3.97; Si 3.38 0.08 -2.99; Si -3.59 -1.28 -3.00; C 1.70 0.49 4.57; C -1.38 1.07 4.61; Ti -3.67 1.49 -2.96; C -0.33 -1.89 4.56; C -4.76 -0.11 2.14; Ti -0.11 -0.56 -5.23; Si 3.40 1.08 3.92; Si -2.74 2.25 3.98; Si -0.66 -3.65 3.91; Si -0.18 2.18 -5.16; Si 2.28 0.83 -5.17; Si -2.47 0.84 -5.14; C 0.65 3.45 4.59; C -3.40 -1.30 4.58; C 2.73 -2.47 4.61; Si 2.27 -1.98 -5.19; Si -2.53 -1.94 -5.20; Si -0.05 -3.29 -5.21; Si -4.76 -0.10 4.00; Ti 6.46 0.24 -0.58; C 4.76 -0.09 4.55; Si 1.69 0.48 6.46; Si -1.39 1.08 6.48; Si -0.34 -1.88 6.46; Si -6.20 0.23 -2.91; Ti 4.66 -0.55 -5.14; C -0.03 -0.11 7.06; Ti -4.89 -0.56 -5.08; Si -0.05 0.86 -7.31; Si -3.39 -1.29 6.47; Si 2.73 -2.46 6.49; Si -0.11 -1.96 -7.31; Ti 2.28 -0.56 -7.30; C 2.01 2.26 7.07; C -1.04 2.86 7.07; Ti -2.46 -0.55 -7.29; C 3.05 -0.67 7.07; C -3.08 0.47 7.10; C 1.02 -3.04 7.08; C -2.03 -2.47 7.10; Si 2.23 2.19 -7.26; Si -2.51 2.18 -7.28; Si 4.75 -0.09 6.46; Ti -0.11 3.56 -7.30; Si 4.68 0.82 -7.28; Si -4.82 0.81 -7.27; Si -0.01 -0.09 8.94; Si -6.48 -0.68 6.47; Si 2.00 2.28 8.93; Si -1.07 2.85 8.97; Si 3.06 -0.69 8.97; Si 1.06 0.11 -9.46; Si 1.02 -3.04 8.96; Si -3.09 0.51 9.01; Si -2.05 -2.47 9.01; Si -1.22 -1.26 -9.41; Ti -1.29 1.46 -9.41; C 0.32 1.64 9.56; C 1.32 -1.23 9.57; C -1.71 -0.72 9.64; Ti 1.12 -2.64 -9.40; Si 1.12 2.87 -9.45; Si 3.50 -1.27 -9.39; Si -3.71 0.11 -9.40; Ti 3.46 1.53 -9.39; C 3.38 1.12 9.64; C -0.64 -3.64 9.64; C 4.40 -1.86 9.50; C -4.81 -0.08 9.64; Si 5.83 0.14 -9.40; Si -0.33 1.41 11.43; Ti -0.30 -1.95 11.37; Si -1.28 0.00 -11.57; Si 1.16 -1.24 -11.53; Si 1.98 -0.98 11.46; Si -2.13 -0.20 11.55; Ti 1.10 1.49 -11.69; Si -1.23 2.92 -11.41; Si 3.43 0.07 -11.41; Ti -1.33 -2.62 -11.57; Si -3.59 -1.17 -11.55; Si 3.82 0.61 11.54; Ti -3.56 1.47 -11.56; Si 2.09 -3.41 11.53; Si -0.36 -4.45 11.54; Ti 4.40 -1.87 11.68; Ti -5.16 -1.80 11.47; Si -6.07 0.10 -11.51"}, "run_times": ["relaxations with the learned potential PET-MAD, which propose the guest's sites, 3 runs (96 to 119 atoms): 152 to 351 s each on 16 vCPUs (AMD EPYC).", "r²SCAN relaxation, 29 runs (96 to 120 atoms): 93 to 2,374 s each on 8 vCPUs (AMD EPYC, Intel Xeon).", "r²SCAN single point, with a search for lower electronic states, in the DFT code, 10 runs (96 to 120 atoms): 325 to 446 s each on 8 vCPUs (AMD EPYC).", "PBEsol stresses of the perfect crystal, for its lattice, in the DFT code (6 atoms): 76 s on 16 vCPUs (AMD EPYC).", "PBEsol single point, with a search for lower electronic states, in the DFT code, 4 runs (96 to 120 atoms): 181 to 265 s each on 8 vCPUs (AMD EPYC, Intel Xeon).", "RPBE stresses of the perfect crystal, for its lattice, in the DFT code (6 atoms): 59 s on 16 vCPUs (AMD EPYC).", "RPBE single point, with a search for lower electronic states, in the DFT code, 4 runs (96 to 120 atoms): 165 to 401 s each on 8 vCPUs (AMD EPYC, Intel Xeon).", "r²SCAN single point, with a search for lower electronic states, in the DFT code (119 atoms): 2,112 s on 16 vCPUs (AMD EPYC).", "r²SCAN single point, with a search for lower electronic states, in the DFT code, 7 runs (119 to 120 atoms): 45 to 90 s each on one H200.", "PBEsol single point, with a search for lower electronic states, in the DFT code, 4 runs (119 to 120 atoms): 31 to 41 s each on one H200.", "RPBE single point, with a search for lower electronic states, in the DFT code, 4 runs (119 to 120 atoms): 33 to 44 s each on one H200."]}